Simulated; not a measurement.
{"formula": "Pr9Ga4", "space_group": "I4/m", "property": "surface energy and work function", "of": {"face": "(1 1 0)", "terminations": ["half a plane of Ga, with Pr at 0.40 Å and Pr at 1.01 Å beneath it as cut", "half a plane of Ga, with Pr at 1.38 Å beneath it as cut"]}, "method": {"name": "r²SCAN on a slab", "program": "our DFT code", "known_error": "In our r²SCAN tests, work functions were 0.2 eV too low on average and up to 0.7 (37 faces of 16 crystals), and five elements' mean surface energies within 21% of measurement; compounds' are untested."}, "notes": ["The surface stress is rough: in our test on one face of a metal, it went from 0.8 to 1.9 N/m with the mesh and the thickness.", "The cut leaves half of one plane on each side, and a face that ends in a whole plane can have very different values.", "The cut breaks 20.0 Pr–Ga (3.04 to 3.86 Å) and 15.5 Pr–Pr (3.46 to 3.76 Å) bonds per nm², for the two new faces together.", "The slab's two sides differ, so its energy and stress are their means, and any pair of numbers is in the order of the terminations.", "The slab is bare and stoichiometric. A learned potential (PET-OMat) chose its cut and starting positions, from which r²SCAN relaxed it, with its middle held. A reconstruction may have been missed, and no other thickness was tried.", "The remaining notes are on the crystal's structure and ground state.", "Pr is calculated as trivalent, with its 4f electrons held in the core, so their moment and levels are left out. Its PAW file is pslibrary's, regenerated with an added f projector that was set by agreement with VASP."], "values": {"mean_surface_energy_J_per_m2": 1.01, "work_function_eV": [2.93, 3.13], "mean_tensile_surface_stress_averaged_over_directions_N_per_m": 0.9, "outer_atoms_move_out_from_slab_middle_A": [{"Ga": -0.44}, {"Ga": -0.45}]}, "structure": {"cell": {"a": 12.21, "c": 5.225}, "sites": [["Pr", "2a", 0, 0, 0], ["Pr", "8h", 0.0928, 0.3698, 0], ["Pr", "8h", 0.3149, 0.6141, 0], ["Ga", "8h", 0.1137, 0.7695, 0]], "relaxed_in": "r²SCAN", "starting_structure": "a calculated one from the Materials Project", "slab": {"atoms": 52, "thickness_A": 17.3, "surface_cell": {"a": 9.02, "b": 10.45, "gamma": 106.8}}}, "ground_state": {"method": "r²SCAN", "program": "our DFT code", "energy_above_hull_meV_per_atom": 4, "magnetic_order_without_4f_moments": "none"}, "notes_on_the_results": {"notes": ["Another cut of this face gives 1.02 J/m², as the mean of its two sides.", "Another cut of this face gives 1.03 J/m²."]}, "run_times": {"this_property": ["The learned potential PET-OMat, first guess at the structure, which DFT may not use (13 atoms): 9 s on 4 vCPUs (AMD EPYC).", "The learned potential PET-OMat, screening and relaxations of candidate slabs, 3 runs (at most 112 atoms): from 50 s (1 face) to 4.7 min (13 faces) on 16 vCPUs, summing to 6.3 min.", "Our DFT code, r²SCAN relaxation in a fixed cell, 6 runs (cell with vacuum): from 56 s (26 atoms, 28 k-points, 6 steps) to 5.2 min (52 atoms, 16 k-points, 8 steps) on 16 vCPUs, summing to 12 min.", "Our DFT code, r²SCAN single point, 11 runs: from 23 s (13 atoms, 625 k-points) to 3.5 min (52 atoms, 36 k-points, cell with vacuum) on 16 vCPUs, summing to 14 min.", "Together these used 8.6 vCPU-hours.", "These runs were for 6 cuts of its faces together."]}}